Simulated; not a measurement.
{"formula": "Sr2Ca6Ni", "space_group": "Fm-3m", "property": "Bader charges", "method": {"name": "r²SCAN, with Bader's analysis of the density", "program": "our DFT code", "known_error": "In our tests on over 100 crystals, our DFT code's and VASP's mean charges of an element differed by 0.01 e in the median, and by about 0.3 e at most, in perchlorates, where our DFT code's match a calculation with all the electrons."}, "notes": ["A Bader charge is not an oxidation state: in a salt it's usually smaller, and in an alloy it also counts how the atoms share the space.", "Our own script averages the atoms' charges, and gives any maximum of the density on a bond between two like atoms of a non-metal or metalloid to those atoms.", "Electrons between the atoms, as in an electride, count as an atom's unless the density has a maximum there.", "The remaining notes are on the crystal's structure and ground state.", "r²SCAN can give a metal moments that are too large, or that the real one lacks, and can choose the wrong order."], "structure": {"cell": {"a": 11.397}, "sites": [["Sr", "8c", 0.25, 0.25, 0.25], ["Ca", "24e", 0.244, 0, 0], ["Ni", "4a", 0, 0, 0]], "relaxed_in": "r²SCAN", "starting_structure": "a calculated one from the Alexandria database"}, "values": {"mean_charges_e": {"Sr": 0.73, "Ca": 0.35, "Ni": -3.56}, "mean_basin_volumes_Å3": {"Sr": 36.1, "Ca": 38.5, "Ni": 67.0}}, "ground_state": {"method": "r²SCAN", "program": "our DFT code", "energy_above_hull_meV_per_atom": 18, "magnetic_order": "ferromagnetic"}, "run_times": {"this_property": ["Our DFT code, r²SCAN single point with Bader charges (9 atoms, 6×6×6 k-mesh, spin-polarised): 59 s on 4 vCPUs (AMD EPYC)."]}}